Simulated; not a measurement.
{"formula": "Ga2Se3", "space_group": "C2/m", "property": "electric field gradients and quadrupole couplings", "method": {"name": "r²SCAN+rVV10", "program": "dft", "known_error": "In our tests on 74 crystals, 83 quadrupole couplings of various elements lay typically 10% from the measured ones, and within 25% four times in five, though small ones can be far off."}, "notes": ["The gradients are for atoms at rest. Vzz is the tensor's principal value of largest size. A coupling is the size of eQVzz/h, for the isotope's tabulated quadrupole moment Q (Stone, IAEA, INDC(NDS)-0833, 2021). A site's number counts its element's sites in the structure's order.", "The remaining notes are on the crystal's structure and ground state.", "The gap in r²SCAN+rVV10 is typically 20 to 30% too narrow, by our tests."], "caution": "Some of these results are doubtful; see the notes after them.", "structure": {"cell": {"a": 13.475, "b": 3.69, "c": 10.163, "beta": 97.5}, "sites": [["Ga", "4i", 0.1668, 0, 0.414], ["Ga", "4i", 0.3253, 0, 0.9329], ["Se", "4i", 0.1393, 0, 0.9119], ["Se", "4i", 0.3479, 0, 0.4128], ["Se", "4i", 0.4089, 0, 0.7447]], "relaxed_in": "r²SCAN+rVV10", "starting_structure": "a calculated one from the Open Quantum Materials Database"}, "values": {"sites": {"Ga1": {"Vzz_1e21_V_per_m2": 1.46, "asymmetry": 0.33, "Vzz_axis": "at 13° to its shortest bond (to Se)", "isotope": "69Ga", "quadrupole_coupling_size_MHz": 6.03, "highest_NQR_line_MHz": 3.07}, "Ga2": {"Vzz_1e21_V_per_m2": -5.15, "asymmetry": 0.34, "Vzz_axis": "towards a neighbouring Se", "isotope": "69Ga", "quadrupole_coupling_size_MHz": 21.3, "highest_NQR_line_MHz": 10.9}, "Se1": {"Vzz_1e21_V_per_m2": -5.85, "asymmetry": 0.13}, "Se2": {"Vzz_1e21_V_per_m2": -8.95, "asymmetry": 0.42}, "Se3": {"Vzz_1e21_V_per_m2": -18.6, "asymmetry": 0.91}}}, "ground_state": {"method": "r²SCAN+rVV10", "program": "dft", "energy_above_hull_meV_per_atom": 91, "magnetic_order": "none"}, "notes_on_the_results": {"notes": ["By Löwdin's projections, Ga1's p orbital along the axis of Vzz holds 0.53 electrons, and the two across it 0.59 each on average; Ga2's p orbital along the axis of Vzz holds 0.61 electrons, and the two across it 0.55 each on average. These counts move charge from anions to cations, so they compare only between sites with like neighbours, and to about 0.03 electron. In our tests an imbalance of under 0.2 electron followed the gradient poorly.", "Where the asymmetry is near 1, Vzz's sign and axis say little.", "The remaining notes are on the crystal's structure and ground state.", "The crystal lies 91 meV per atom above another structure of this formula, a measured one (COD 2020137) in space group Cc."]}, "run_times": {"this_property": ["r²SCAN+rVV10 single point with electric field gradients (10 atoms, 160 k-points): 11 s on 16 vCPUs (AMD EPYC).", "r²SCAN+rVV10 single point (10 atoms, 160 k-points): 12 s on 16 vCPUs (AMD EPYC).", "Together these used 6.1 vCPU-minutes."]}}